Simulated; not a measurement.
{"formula": "Nd2NCl3", "space_group": "Pbcn", "property": "electronic permittivity and Born charges", "method": {"name": "HSE06 perturbation theory, with the ions held, on the structure from r²SCAN", "program": "our DFT code", "known_error": "In our tests of HSE06 on 19 crystals without moments, the electronic permittivity was typically 2% from the measured one, and at worst 35% too low, but no tested crystal had 4f in the core."}, "notes": ["The indices and the reflectance, at normal incidence, hold well below the gap and above the vibrations, and the polarisability is by Clausius and Mossotti's relation. A single permittivity is a mean over directions, and the single index and the reflectance follow from the mean electronic permittivity. The principal indices are listed lowest first, and the birefringence is their spread.", "Tensors have x along a and y in the plane of a and b, and a Born tensor is that of the atom at its site's listed position, with a row for each direction of the field. An element's sites are numbered in the structure's order.", "The structure's stability wasn't tested in HSE06.", "The remaining notes are on the crystal's structure and ground state.", "Nd is calculated as trivalent, with its 4f electrons held in the core, so their moment and levels are left out. Its PAW file is pslibrary's, regenerated with an added f projector that was set by agreement with VASP.", "The gap in r²SCAN is usually too narrow, but the 4f levels that are left out, above all Pr's and Tb's, can really lie inside a wide gap, and make the real one narrower still."], "caution": "The crystal's structure or ground state is in some doubt; see the notes after the results.", "values": {"electronic_permittivity": 3.88, "refractive_index": 1.97, "principal_refractive_indices": [1.935, 1.939, 2.038], "birefringence": 0.103, "reflectance_below_the_gap": 0.107, "electronic_polarisability_Å3_per_formula_unit": 17.0, "electronic_permittivity_tensor": [[3.76, 0, 0], [0, 3.74, 0], [0, 0, 4.15]], "born_charges_e": [{"site": "Nd", "mean": 3.73, "tensor": [[3.58, 0.49, -0.05], [0.41, 3.55, 0.14], [-0.05, 0.01, 4.07]]}, {"site": "N", "mean": -3.35, "tensor": [[-2.87, 0, 0.02], [0, -2.69, 0], [-0.06, 0, -4.49]]}, {"site": "Cl1", "mean": -1.33, "tensor": [[-0.75, 0, 0.01], [0, -2.0, 0], [0.01, 0, -1.25]]}, {"site": "Cl2", "mean": -1.39, "tensor": [[-1.77, -0.57, -0.28], [-0.71, -1.2, 0.01], [-0.32, 0.1, -1.2]]}]}, "structure": {"cell": {"a": 13.475, "b": 6.88, "c": 6.273}, "sites": [["Nd", "8d", 0.0921, 0.1759, 0.0058], ["N", "4c", 0, 0.9925, 0.25], ["Cl", "4c", 0, 0.5017, 0.25], ["Cl", "8d", 0.2173, 0.1418, 0.3991]], "relaxed_in": "r²SCAN", "starting_structure": "a calculated one from the Materials Project"}, "ground_state": {"method": "r²SCAN", "program": "our DFT code", "energy_above_hull_meV_per_atom": 0, "magnetic_order_without_4f_moments": "none"}, "notes_on_the_results": {"notes": ["The remaining notes are on the crystal's structure and ground state.", "Learned potentials relaxed some other structures of this formula and put them higher, and DFT didn't calculate them, so one may still be lower."]}, "run_times": {"this_property": ["Our DFT code, HSE06 single point (24 atoms, 8 k-points): 87 s on 16 vCPUs (Intel Xeon).", "Our DFT code, HSE06 DFPT permittivity and Born charges with their ground state (24 atoms, 8 k-points): 8.8 min on 32 vCPUs (Intel Xeon).", "Together these used 5.1 vCPU-hours."]}}